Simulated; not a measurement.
{"formula": "C12H6F2N2O2", "space_group": "P-1", "property": "refractive index and optical absorption", "method": {"name": "r²SCAN+rVV10 by independent particles, moved to HSE06's gap, without excitons, local fields, phonons or spin–orbit coupling", "program": "dft", "known_error": "In our tests on three crystals of molecules or rare-gas atoms the refractive index was 6 to 9% too high, partly because their relaxed cells are denser than the measured ones."}, "notes": ["Local fields, which are strong in a molecule or a molecular ion, would lower the index most along its bonds, and can halve the birefringence, though they hardly changed a carbonate's.", "The onsets rest on HSE06's gap, which is too narrow in such crystals, and leave out excitons, which lower a real edge and so take back much of that error, or reverse it. In our two tests, that gap lay 0.3 and 0.4 eV above the measured edge of absorption.", "Coordinates of k are in the reciprocal axes of the conventional cell.", "The remaining notes are on the crystal's structure and ground state.", "In a crystal of molecules, the gap in r²SCAN+rVV10 was typically 35 to 45% narrower than by G₀W₀ in our tests."], "values": {"refractive_index_at_long_wavelengths": 1.81, "electronic_permittivity": 3.29, "refractive_index_at_589_nm": 1.88, "refractive_index_at_589_nm_by_polarisation": {"at 26° from b": 1.5, "at 29° from c": 1.99, "at 18° from a": 2.09}, "birefringence_at_long_wavelengths": 0.516, "birefringence_at_589_nm": 0.594, "abbe_number": 16, "onset_of_direct_absorption_at_1_per_μm_eV": 3.9, "onset_above_band_gap_eV": 0.12, "onset_of_direct_absorption_at_10_per_μm_eV": 3.91, "direct_absorption_at_589_nm_per_μm": 0, "efficiency_of_an_ideal_solar_cell_0.5_μm_thick_by_direct_absorption_percent": 0.1}, "structure": {"cell": {"a": 7.443, "b": 7.358, "c": 8.911, "alpha": 94.96, "beta": 93.92, "gamma": 95.36}, "sites": [["C", "2i", 0.0609, 0.1353, 0.2703], ["C", "2i", 0.0633, 0.2467, 0.0205], ["C", "2i", 0.0933, 0.6122, 0.2901], ["C", "2i", 0.0869, 0.3702, 0.757], ["C", "2i", 0.1242, 0.8864, 0.7296], ["C", "2i", 0.1273, 0.7781, 0.981], ["C", "2i", 0.1501, 0.1976, 0.1512], ["C", "2i", 0.1608, 0.3131, 0.8973], ["C", "2i", 0.2167, 0.842, 0.8615], ["C", "2i", 0.2304, 0.4177, 0.6718], ["C", "2i", 0.3463, 0.3299, 0.888], ["C", "2i", 0.3552, 0.1363, 0.327], ["H", "2i", 0.1926, 0.9371, 0.6361], ["H", "2i", 0.2073, 0.7468, 0.0796], ["H", "2i", 0.231, 0.4693, 0.5623], ["H", "2i", 0.363, 0.86, 0.8713], ["H", "2i", 0.4532, 0.3004, 0.9669], ["H", "2i", 0.5109, 0.4095, 0.7153], ["O", "2i", 0.1884, 0.0999, 0.3821], ["O", "2i", 0.3344, 0.2021, 0.1865], ["N", "2i", 0.2419, 0.595, 0.3299], ["N", "2i", 0.384, 0.3922, 0.7525], ["F", "2i", 0.4417, 0.9831, 0.3161], ["F", "2i", 0.4622, 0.2579, 0.4221]], "relaxed_in": "r²SCAN+rVV10", "starting_structure": "a measured one from the Crystallography Open Database"}, "ground_state": {"method": "r²SCAN+rVV10", "program": "dft", "energy_above_hull_meV_per_atom": 323, "magnetic_order": "none"}, "notes_on_the_results": {"notes": ["Every transition is moved up by 0.71 eV, which makes the least direct gap 3.90 eV, as in HSE06. The band gap in HSE06 is 3.78 eV, and without phonons nothing is absorbed between the two.", "The transition across r²SCAN+rVV10's least direct gap, at a point near k = (0.34, −0.44, 0.33), is allowed: its Kane energy 2|p|²/m is 1.11 eV, as a mean over polarisations.", "Some polarisation reaches 1 per μm at 3.90 eV, and at 4.58 eV all of them do, a spread of 0.68 eV. The first polarisation lies at 43° from c and the last at 16° from b, 78° apart.", "Up to 11 eV, the mean ε₂, smoothed by 0.1 eV, has 8 peaks, of which the lowest in energy and the most prominent are 2.8 at 4.1 eV, 3.2 at 4.6 eV, 3.9 at 5.6 eV and 1.9 at 8.5 eV.", "The remaining notes are on the crystal's structure and ground state.", "Its volume ends 8% smaller than in the measured structure from which it began. The calculation leaves out thermal and zero-point expansion."]}, "run_times": {"this_property": ["HSE06 single point with band energies (48 atoms, 12 k-points, bands at 7 k-points): 30 s on 16 vCPUs (AMD EPYC).", "r²SCAN+rVV10 single point with independent-particle optics (48 atoms, 36 k-points, 18-point k-mesh for the optics, 207 bands, k·p interpolation between the k-points): 34 s on 16 vCPUs (Intel Xeon).", "r²SCAN+rVV10 single point with independent-particle optics (48 atoms, 36 k-points, 1 k-point for the optics, 68 empty bands): 27 s on 16 vCPUs (AMD EPYC).", "Together these used 24 vCPU-minutes."]}}